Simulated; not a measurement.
{"formula": "LaScSn6", "space_group": "P4/mmm", "property": "relaxed structure and formation energy", "method": {"name": "r²SCAN", "program": "dft", "known_error": "On alloys and other crystals with few anions or none in our tests, it missed measured formation enthalpies by 0.05 eV per atom and volumes by 1.5% on average. Its competing phases and elements may have used any of our builds. Put on one zero, their energies agreed within 0.13 meV per atom in nine of ten, but about one magnetic run in fifty ended in another state."}, "notes": ["A learned potential took the relaxation's first steps, and DFT finished it. No distortion of lower symmetry was looked for, except any that an order of spins or orbitals brings, so the crystal may be unstable against one.", "The values with spin–orbit coupling rest on a further run, with no atom moved. All the others leave it out.", "The hull is built from a list of measured and predicted phases of these elements, in the same method. Most of those were relaxed by a learned potential and then loosely by DFT, which in a few left the potential's cell as it was.", "In our tests the cohesive energies of 22 transition metals missed by 0.4 eV per atom on average, and a compound carries its elements' errors in proportion.", "The states at the Fermi level are averaged over about 0.1 eV.", "A label such as Sn1 counts that element's sites, in the structure's order.", "The formation energy is relative to double hcp La, hcp Sc (ferromagnetic in r²SCAN, unlike the real metal; the moments lower that metal by about 40 meV per Sc atom) and grey Sn.", "Our list of phases has no other structure of this formula, so none was compared.", "r²SCAN puts grey tin, the reference for Sn, about 0.1 eV per atom too far below white tin, the metal (against the real difference in Mehl et al., arXiv:2010.07168). So a metal's formation energy can be about 0.1 eV too high for each Sn atom, as our fit to measured intermetallics also finds, with a wide scatter. That changes its energy above the hull only where elemental Sn is a competing phase."], "structure": {"cell": {"a": 4.755, "c": 9.193}, "sites": [["La", "1a", 0, 0, 0], ["Sc", "1b", 0, 0, 0.5], ["Sn", "1c", 0.5, 0.5, 0], ["Sn", "1d", 0.5, 0.5, 0.5], ["Sn", "4i", 0, 0.5, 0.265]], "relaxed_in": "r²SCAN", "before_relaxation": {"source": "a calculated one from the Alexandria database", "space_group": "P4/mmm", "cell": {"a": 4.837, "c": 8.975}, "sites": [["La", "1a", 0, 0, 0], ["Sc", "1b", 0, 0, 0.5], ["Sn", "1c", 0.5, 0.5, 0], ["Sn", "1d", 0.5, 0.5, 0.5], ["Sn", "4i", 0, 0.5, 0.2649]]}}, "values": {"formation_energy_eV_per_atom": -0.389, "energy_above_hull_meV_per_atom": 69, "cohesive_energy_eV_per_atom": 3.83, "band_gap_eV": 0.0, "states_at_fermi_level_per_eV_per_atom": 0.59, "unenhanced_sommerfeld_coefficient_mJ_per_K2_per_mol_of_atoms": 1.38, "density_g_per_cm3": 7.16, "volume_Å3_per_atom": 25.99, "magnetic_order": "none", "formation_energy_with_spin_orbit_eV_per_atom": -0.388, "band_gap_with_spin_orbit_eV": 0.0, "states_at_fermi_level_with_spin_orbit_per_eV_per_atom": 0.59, "dimensions_of_bonding": 3, "is_polar": false, "nearest_neighbours_Å": {"Sc–Sn": 3.21, "Sn–Sn": 3.21, "La–Sn": 3.36}, "neighbours": {"La": "12 Sn (4 at 3.36 and 8 at 3.40 Å) [cuboctahedron]", "Sc": "12 Sn (8 at 3.21 and 4 at 3.36 Å) [cuboctahedron]", "Sn1": "4 La at 3.36 Å and 8 Sn at 3.40 Å [cuboctahedron]", "Sn2": "8 Sn at 3.21 Å and 4 Sc at 3.36 Å [cuboctahedron]", "Sn3": "2 Sc at 3.21 Å, 8 Sn (2 at 3.21, 4 at 3.36 and 2 at 3.40 Å) and 2 La at 3.40 Å [cuboctahedron]"}, "lowest_mixture_of_other_formulas": [{"formula": "La2Sn5", "space_group": "Cmmm", "share_of_atoms": 0.438, "formation_energy_eV_per_atom": -0.641, "structure_is_from": "the Materials Project"}, {"formula": "ScSn2", "space_group": "I4_1/amd", "share_of_atoms": 0.375, "formation_energy_eV_per_atom": -0.473, "structure_is_from": "the Materials Project"}, {"formula": "Sn", "share_of_atoms": 0.188}], "energy_above_that_mixture_meV_per_atom": 69}, "notes_on_the_results": {"notes": ["No lower state came from starting with parallel or opposed spins."]}, "run_times": {"relaxation_and_ground_state": ["The learned potential PET-MAD, first guess at the structure, which DFT may not use (8 atoms): 10 s on 4 vCPUs (Intel Xeon).", "r²SCAN single point, 11 runs: from 9 s (8 atoms, 196 k-points, light settings) to 23 s (16 atoms, 98 k-points, spin-polarised, light settings) on 4 vCPUs (AMD EPYC), summing to 2.8 min.", "r²SCAN single point (16 atoms, 128 k-points, spin-polarised, light settings): 15 s on 16 vCPUs (AMD EPYC).", "r²SCAN relaxation (8 atoms, 192 k-points, 4 steps): 14 s on 4 vCPUs (AMD EPYC).", "r²SCAN relaxation (8 atoms, 432 k-points, 4 steps): 11 s on 16 vCPUs (AMD EPYC).", "r²SCAN single point with band energies (8 atoms, 192 k-points, bands at 121 k-points): 7 s on 16 vCPUs (AMD EPYC).", "r²SCAN single point with density of states (8 atoms, 108 k-points, 864-point k-mesh for the density of states): 14 s on 4 vCPUs (AMD EPYC).", "r²SCAN+SOC single point with density of states (8 atoms, 108 k-points, 864-point k-mesh for the density of states): 17 s on 16 vCPUs (AMD EPYC).", "Together these used 27 vCPU-minutes."]}}